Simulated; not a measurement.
{"formula": "Ta4GeC2Sb", "space_group": "P-6m2", "property": "plasma frequency and Fermi velocity", "method": {"name": "r²SCAN", "program": "The DFT code and BoltzTraP2 26.3.1", "known_error": "In our tests on 28 metals, its plasma frequencies missed the measured ones by 13% in the median and were mostly too high, most of all in the magnets Fe and FeSn, at 1.7 and 2.6 times the measured."}, "notes": ["BoltzTraP2 interpolated the bands from 176 irreducible k-points. The sums over the Fermi surface are at 300 K, without spin–orbit coupling. The plasma frequency is Drude's, unscreened. All electrons are taken to have one mean free path λ, which isn't calculated. Correlations that make electrons heavier are left out."], "values": {"plasma_frequency_eV": 4.62, "rms_fermi_velocity_1e5_m_per_s": 5.4, "resistivity_times_mean_free_path_1e-16_ohm_m2": 14.2, "lowest_plasma_frequency_eV": 4.23, "highest_plasma_frequency_eV": 5.31, "resistivity_times_mean_free_path_along_best_axis_1e-16_ohm_m2": 10.7, "resistivity_times_mean_free_path_along_worst_axis_1e-16_ohm_m2": 16.9}, "structure": {"cell": {"a": 3.32, "c": 12.532}, "sites": [["Ta", "2g", 0, 0, 0.3284], ["Ta", "2h", "1/3", "2/3", 0.1512], ["Ge", "1a", 0, 0, 0], ["C", "2i", "2/3", "1/3", 0.2416], ["Sb", "1d", "1/3", "2/3", 0.5]], "relaxed_in": "r²SCAN", "starting_structure": "a calculated one from the Open Quantum Materials Database"}, "ground_state": {"method": "r²SCAN", "program": "dft", "energy_above_hull_meV_per_atom": 104, "magnetic_order": "none"}, "notes_on_the_results": {"notes": ["The plasma frequency is 4.23 eV in the ab plane and 5.31 along c, with a root mean square of 4.62. On their own k-mesh, these sums have 0.42 states per eV and atom at the Fermi level.", "The resistivity times λ is 16.9 × 10⁻¹⁶ Ω m² in the ab plane and 10.7 along c, with a harmonic mean of 14.2."]}, "run_times": {"this_property": ["r²SCAN single point with band energies, 2 runs (8 atoms, 576 k-points): 21 s (bands at 72 k-points) and 34 s (bands at 176 k-points) on 4 vCPUs (Intel Xeon).", "r²SCAN single point with band energies (8 atoms, 576 k-points, bands at 320 k-points): 19 s on 16 vCPUs (Intel Xeon).", "BoltzTraP2, band interpolation and Boltzmann transport, 2 runs (8 atoms, 6 bands): 6 s (176 irreducible k-points) and 7 s (72 irreducible k-points) on 4 vCPUs (AMD EPYC).", "Together these used 9.6 vCPU-minutes."]}}